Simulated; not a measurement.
{"formula": "SrCaZn4", "space_group": "F-43m", "property": "optical response and colour of a metal", "method": {"name": "r²SCAN", "program": "dft", "known_error": "In our tests on 21 metals, its reflectance near 633 nm missed the measured one by 4 percentage points in the median, but by 19 to 28 in copper, TiN and AuAl₂, and in an earlier test by 38 in VN."}, "notes": ["The spectrum is that of independent particles, without local fields or spin–orbit coupling. The free electrons' damping isn't calculated, but taken as 0.1 eV. The transitions between bands are smeared by 0.1 eV, and their lifetimes, which would smooth peaks and dips, are left out.", "A reflectance is a flat surface's at normal incidence, and the colour is that of its mirror reflection in daylight. They and ε are means over polarisations. The film is free-standing and has that mean ε, and the sunlight is AM1.5G. The sphere is far smaller than the wavelength, and a value for a range is a mean over photon energy. The dip is the lowest clear local minimum from 390 to 750 nm, and its place is only rough.", "The lowest plasmon is taken as the first energy at which ε₁ rises through zero with an ε₂ under 2, or under 5 if that zero is sharp. The strongest peak of energy loss can lie far higher. Over 8 eV ε₁ often grazes zero, so the plasmon can be many eV wide, and another zero could have counted. Its energy hasn't been tested against measurement."], "caution": "The crystal's structure or ground state is in some doubt; see the notes after the results.", "structure": {"cell": {"a": 7.95}, "sites": [["Sr", "4a", 0, 0, 0], ["Ca", "4c", 0.25, 0.25, 0.25], ["Zn", "16e", 0.6244, 0.6244, 0.6244]], "relaxed_in": "r²SCAN", "starting_structure": "a calculated one from the Alexandria database"}, "values": {"unscreened_plasma_energy_of_free_electrons_eV": 5.55, "lowest_plasmon_eV": 10.99, "interband_onset_eV": null, "reflectance_percent": {"450 nm": 71, "550 nm": 67, "633 nm": 81, "650 nm": 82}, "permittivity_at_633_nm": {"ε1": -15, "ε2": 7.8}, "dip_in_reflectance": {"wavelength_nm": 540, "reflectance_percent": 67}, "interband_ε2": {"0.5 eV": 58, "0.75 eV": 41, "1 eV": 34, "1.25 eV": 44, "1.5 eV": 23, "2 eV": 7.1, "3 eV": 4.8, "5 eV": 5.9}, "plasmonic_quality_−ε1/ε2_at_633_nm": 2.0, "colour_CIELAB": {"L*": 87, "a*": 6, "b*": 2, "C*": 6}, "sunlight_absorbed_by_an_opaque_piece_percent": 24, "daylight_through_a_10_nm_film_percent": 38, "absorption_of_a_small_sphere_in_water_um2_per_um3": {"400 to 700 nm": 28, "700 to 1350 nm": 2.7}, "mean_interband_ε2_from_800_to_2500_nm": 39}, "ground_state": {"method": "r²SCAN", "program": "dft", "energy_above_hull_meV_per_atom": 69, "magnetic_order": "none"}, "notes_on_the_results": {"notes": ["With the transitions between bands, the lowest plasmon lies at 10.99 eV, where the mean ε₁ rises through zero and ε₂, with the free electrons' part, is 0.61.", "Up to 8 eV, the mean ε₂ of the transitions between bands has a local peak of 7.0 at 4.8 eV. It is already over 1 at 0.3 eV, the lowest energy that is looked at, so no onset is given. A clear window, in which it stays under 1 just above the plasmon, is looked for only where the plasmon lies under 5 eV.", "Between 0.5 and 5 eV, a small sphere of it in water absorbs with its most prominent peak at 3.34 eV, where its cross-section for each volume is 84 μm² per μm³ and ε is −3.0 + 4.2i. The sphere's plasmon needs ε₁ near −3.5 and a small ε₂.", "The remaining notes are on the crystal's structure and ground state.", "Another structure of this formula, one from Alexandria in space group Imm2, lies 60 meV per atom below the crystal."]}, "run_times": {"this_property": ["r²SCAN single point with independent-particle optics (6 atoms, 8×8×8 k-mesh, 85 bands, k·p interpolation between the k-points): 76 s on 4 vCPUs (Intel Xeon)."]}}